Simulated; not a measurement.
{"formula": "BaPt2Si", "space_group": "Pnma", "property": "plasma frequency and Fermi velocity", "method": {"name": "r²SCAN", "program": "The DFT code and BoltzTraP2 26.3.1", "known_error": "In our tests on 28 metals, its plasma frequencies missed the measured ones by 13% in the median and were mostly too high, most of all in the magnets Fe and FeSn, at 1.7 and 2.6 times the measured."}, "notes": ["BoltzTraP2 interpolated the bands from 4758 irreducible k-points. The sums over the Fermi surface are at 300 K, without spin–orbit coupling. The plasma frequency is Drude's, unscreened. All electrons are taken to have one mean free path λ, which isn't calculated. Correlations that make electrons heavier are left out."], "values": {"plasma_frequency_eV": 2.23, "rms_fermi_velocity_1e5_m_per_s": 4.06, "resistivity_times_mean_free_path_1e-16_ohm_m2": 42.8, "lowest_plasma_frequency_eV": 1.75, "highest_plasma_frequency_eV": 2.98, "resistivity_times_mean_free_path_along_best_axis_1e-16_ohm_m2": 25.7, "resistivity_times_mean_free_path_along_worst_axis_1e-16_ohm_m2": 65.2}, "structure": {"cell": {"a": 7.4, "b": 4.431, "c": 11.042}, "sites": [["Ba", "4c", 0.1439, 0.25, 0.1244], ["Pt", "4c", 0.1017, 0.25, 0.4392], ["Pt", "4c", 0.1645, 0.25, 0.8059], ["Si", "4c", 0.4706, 0.25, 0.8629]], "relaxed_in": "r²SCAN", "starting_structure": "a calculated one from the Alexandria database"}, "ground_state": {"method": "r²SCAN", "program": "dft", "energy_above_hull_meV_per_atom": 25, "magnetic_order": "none"}, "notes_on_the_results": {"notes": ["The plasma frequency is 2.98 eV along b, 1.75 along a and 1.75 along c, with a root mean square of 2.23. On their own k-mesh, these sums have 0.26 states per eV and atom at the Fermi level.", "The resistivity times λ is 25.7 × 10⁻¹⁶ Ω m² along b, 62.7 along c and 65.2 along a, with a harmonic mean of 42.8."]}, "run_times": {"this_property": ["r²SCAN single point with band energies, 18 runs (16 atoms, 126 k-points): from 14 s (bands at 48 k-points) to 59 s (bands at 793 k-points) on 16 vCPUs (AMD EPYC), summing to 11 min.", "BoltzTraP2, band interpolation and Boltzmann transport, 5 runs (16 atoms, 7 bands): from 7 s (48 irreducible k-points) to 30 s (1,770 irreducible k-points) on 4 vCPUs (AMD EPYC), summing to 61 s.", "BoltzTraP2, band interpolation and Boltzmann transport (16 atoms, 7 bands, 4,758 irreducible k-points): 63 s on 32 vCPUs (AMD EPYC).", "Together these used 3.7 vCPU-hours."]}}